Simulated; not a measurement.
{"formula": "CaGaN", "space_group": "P4/nmm", "property": "optical response and colour of a metal", "method": {"name": "r²SCAN", "program": "dft", "known_error": "In our tests on 21 metals, its reflectance near 633 nm missed the measured one by 4 percentage points in the median, but by 19 to 28 in copper, TiN and AuAl₂, and in an earlier test by 38 in VN."}, "notes": ["The spectrum is that of independent particles, without local fields or spin–orbit coupling. The free electrons' damping isn't calculated, but taken as 0.1 eV. The transitions between bands are smeared by 0.1 eV, and their lifetimes, which would smooth peaks and dips, are left out.", "A reflectance is a flat surface's at normal incidence, and the colour is that of its mirror reflection in daylight. They and ε are means over polarisations. The film is free-standing and has that mean ε, and the sunlight is AM1.5G. The sphere is far smaller than the wavelength, and a value for a range is a mean over photon energy. The dip is the lowest clear local minimum from 390 to 750 nm, and its place is only rough.", "The lowest plasmon is taken as the first energy at which ε₁ rises through zero with an ε₂ under 2, or under 5 if that zero is sharp. The strongest peak of energy loss can lie far higher. Over 8 eV ε₁ often grazes zero, so the plasmon can be many eV wide, and another zero could have counted. Its energy hasn't been tested against measurement."], "structure": {"origin_choice": 2, "cell": {"a": 3.562, "c": 7.504}, "sites": [["Ca", "2c", 0.25, 0.25, 0.1487], ["Ga", "2c", 0.25, 0.25, 0.5822], ["N", "2c", 0.25, 0.25, 0.8276]], "relaxed_in": "r²SCAN", "starting_structure": "a measured one from the Crystallography Open Database"}, "values": {"unscreened_plasma_energy_of_free_electrons_eV": 4.22, "least_unscreened_plasma_energy_over_polarisations_eV": 1.92, "polarisation_of_plasmon_and_onset": "across c", "lowest_plasmon_eV": 12.58, "interband_onset_eV": 0.52, "reflectance_percent": {"450 nm": 24, "550 nm": 29, "633 nm": 49, "650 nm": 52}, "permittivity_at_633_nm": {"ε1": 1.6, "ε2": 4.1}, "dip_in_reflectance": {"wavelength_nm": 410, "reflectance_percent": 22}, "interband_ε2": {"0.5 eV": 0.49, "0.75 eV": 9.2, "1 eV": 12, "1.25 eV": 12, "1.5 eV": 5.2, "2 eV": 3.9, "3 eV": 4.3, "5 eV": 7.6}, "colour_CIELAB": {"L*": 64, "a*": 12, "b*": 13, "C*": 18}, "sunlight_absorbed_by_an_opaque_piece_percent": 53, "daylight_through_a_10_nm_film_percent": 61, "width_of_hyperbolic_range_eV": 0.7, "absorption_of_a_small_sphere_in_water_um2_per_um3": {"400 to 700 nm": 28, "700 to 1350 nm": 6.6}, "mean_interband_ε2_from_800_to_2500_nm": 8.8}, "ground_state": {"method": "r²SCAN", "program": "dft", "energy_above_hull_meV_per_atom": 0, "magnetic_order": "none"}, "notes_on_the_results": {"notes": ["The free electrons' plasma energy is 4.22 eV (5.0 across c and 1.9 along c). The plasmon is given for light polarised across c, where the crystal conducts best. That polarisation's ε₁ first rises through zero at 2.27 eV, but with an ε₂ of 3.3 that is too damped to count as a plasmon. With such a loss a zero counts only if its width is under a fifth of its energy, and this one's is 0.69 eV. The lowest zero that is sharp, or has little loss, is the plasmon at 12.58 eV. By axis, the lowest plasmons are: none under 8 eV (a zero at 2.27 eV is too damped) across c and 0.59 eV along c.", "Up to 8 eV, the mean ε₂ of the transitions between bands has local peaks of 15 at 1.1 eV, 5.8 at 2.4 eV and 7.9 at 5.2 eV. For light polarised across c, the ε₂ of the transitions between bands first reaches 1 at 0.52 eV. A clear window, in which it stays under 1 just above the plasmon, is looked for only where the plasmon lies under 5 eV.", "At 633 nm, by axis, ε is −3.5 + 3.3i across c and 12 + 5.6i along c. Depending on the polarisation, it reflects 57% across c and 33% along c, a contrast of 23 points by the unrounded values.", "Between 0.5 and 5 eV, a small sphere of it in water absorbs with its most prominent peak at 1.99 eV, where its cross-section for each volume is 45 μm² per μm³ and ε is −3.1 + 3.2i for the polarisation that absorbs most. The sphere's plasmon needs ε₁ near −3.5 and a small ε₂.", "From 1.27 eV to 1.97 eV the crystal is hyperbolic: ε₁ is negative for one polarisation and positive for another, and in both larger in size than ε₂. The loss matters least at 1.64 eV, where ε is −8.8 + 5.6i across c and 12 + 2.5i along c. Its lower end is set by the negative ε₁, where ε is −17 + 18i across c. Its upper end is set by the negative ε₁, where ε is −3.2 + 3.3i across c."]}, "run_times": {"this_property": ["r²SCAN single point with independent-particle optics (6 atoms, 576 k-points, 40 empty bands): 5.0 min on 4 vCPUs (Intel Xeon)."]}}